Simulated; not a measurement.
{"formula": "RuSi", "space_group": "P2_13", "property": "point defect", "of": {"defect": "Al on Si's site"}, "method": {"name": "r²SCAN supercell at one k-point, searched from several starting structures in PBEsol, corrected for its size, and set against HSE06's band edges, with the energies of the states that are stable or nearly so from a larger supercell of 160 atoms", "program": "VASP 6.6.1, with our DFT code for the band edges and the permittivity, and pydefect 0.10.1 for the correction", "known_error": "Twenty-four acceptors' levels were 0.26 eV from measured ones on average, and mostly too deep; formation energies were 0.5 eV off for Schottky and Frenkel pairs, nearly all in halides, and a like calculation of neutral oxygen vacancies was 0.8 eV off; those tests had no larger supercell, with which 21 acceptors' error fell from 0.22 to 0.16 eV."}, "notes": ["This method can miss carriers that trap themselves on low-spin Co in its oxides, so it may miss one on Ru here, and a shallow level may in truth be deep.", "Only the nearest neighbours are listed, so longer bonds may be left out.", "The remaining notes are on the crystal's structure and ground state.", "In an intermetallic compound, boride, carbide or silicide of a transition metal, the gap in r²SCAN can be too wide as well as too narrow."], "caution": "Some of these results are doubtful; see the notes after them.", "values": {"host_band_gap_eV": 0.74, "stable_charges": [0, -1], "transition_levels": [{"charges": "0/-1", "above_valence_band_eV": 0.01, "below_conduction_band_eV": 0.73, "kind": "shallow acceptor"}], "formation_energy_with_fermi_level_at_valence_band_top_eV": {"0": 0.9, "-1": 0.91}, "formation_energy_with_fermi_level_in_mid_gap_eV": 0.54, "growth_for_these_energies": {"favours_the_defect": "most", "chemical_potentials_from_elements_at_0_K_eV": {"Al": -1.08, "Si": -0.48}, "in_equilibrium_with": ["solid Ru₆AlSi₅ (structure by analogy)"]}}, "structure": {"cell": {"a": 4.705}, "sites": [["Ru", "4a", 0.1207, 0.1207, 0.1207], ["Si", "4a", 0.4125, 0.4125, 0.4125]], "relaxed_in": "r²SCAN", "starting_structure": "a calculated one from the Materials Project"}, "ground_state": {"method": "r²SCAN", "program": "our DFT code", "energy_above_hull_meV_per_atom": 0, "magnetic_order": "none"}, "notes_on_the_results": {"notes": ["Charges from +1 to −1 were calculated, in a supercell of 72 atoms whose images lie 10.5 Å apart. There, at one mean-value k-point, away from Γ, VASP relaxed nine defect structures with PBEsol, and then, with r²SCAN, the best at each charge that the defect held. A relaxation stops, often at its first step in the second functional, once it is predicted to gain under 4 meV more in the first or 8 meV in the second, and that gain is counted. One that runs out of steps may have up to 50 meV left. The size correction (after Kumagai and Oba) uses a static permittivity of 46, from our DFT code's perturbation theory with r²SCAN. That functional gives this crystal a direct gap of only 0.40 eV, so the permittivity is a rough one, from a coarse k-mesh that avoids the points of high symmetry.", "Aligned by the mean electrostatic potential, HSE06's valence-band top lies 0.29 eV below r²SCAN's, and its conduction-band bottom 0.16 eV above r²SCAN's, whose gap is 0.29 eV with the supercell's settings. Unless it is said below, a deep level stays put while those edges move, so its depth changes by that edge's shift.", "With r²SCAN, VASP also relaxed the states that are stable or nearly so in a larger supercell, of 160 atoms whose images lie 14.1 Å apart, and corrected them likewise. That changed their energies by 0.00 eV at −1. The results include those changes, while the structures and any other state's energy are the first cell's. Counting from the valence-band top, the first cell alone gave (0/−1) shallow, about 0.01 eV from the valence-band top by a hydrogen-like model.", "The level (0/−1) is shallow: no deeper state of its hole was found by a search that began in PBEsol, and a hydrogen-like model with a calculated band mass of 1.5 free-electron masses binds it by roughly 0.01 eV.", "At a charge of −1, it has 7 Ru at 2.44 to 2.69 Å and 6 Si at 2.89 Å, where Si had 7 Ru at 2.38 to 2.70 Å and 6 Si at 2.92 Å."]}, "run_times": {"this_property": ["Our DFT code, r²SCAN single point (8 atoms, 5×5×5 k-mesh): 2 s on 4 vCPUs (AMD EPYC).", "Our DFT code, HSE06 single point with band energies, 3 runs (8 atoms, 128 k-points): from 31 s (bands at 3 k-points) to 77 s (bands at 10 k-points) on 16 vCPUs (AMD EPYC), summing to 3.0 min.", "Our DFT code, r²SCAN single point with band energies (8 atoms, 250 k-points, bands at 4 k-points): 3 s on 4 vCPUs (AMD EPYC).", "Our DFT code, r²SCAN DFPT permittivity and Born charges with their ground state (8 atoms, 5×5×5 k-mesh): 69 s on 4 vCPUs (AMD EPYC).", "Our DFT code, r²SCAN DFPT Γ-point phonons with their ground state (8 atoms, 5×5×5 k-mesh): 4.8 min on 4 vCPUs (AMD EPYC).", "pydefect, finite-size charge corrections, 9 runs: 2 to 3 s each on 4 vCPUs (AMD EPYC), summing to 19 s.", "Its runs, timed or not, include those on the perfect crystal, and any on an element, but not those behind its hull of competing phases."]}}